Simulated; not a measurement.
{"formula": "LaYAu2Ge2", "space_group": "P3m1", "property": "plasma frequency and Fermi velocity", "method": {"name": "r²SCAN", "program": "The DFT code and BoltzTraP2 26.3.1", "known_error": "In our tests on 28 metals, its plasma frequencies missed the measured ones by 13% in the median and were mostly too high, most of all in the magnets Fe and FeSn, at 1.7 and 2.6 times the measured."}, "notes": ["BoltzTraP2 interpolated the bands from 202 irreducible k-points. The sums over the Fermi surface are at 300 K, without spin–orbit coupling. The plasma frequency is Drude's, unscreened. All electrons are taken to have one mean free path λ, which isn't calculated. Correlations that make electrons heavier are left out."], "caution": "Some of these results are doubtful; see the notes after them.", "structure": {"cell": {"a": 4.455, "c": 7.815}, "sites": [["La", "1a", 0, 0, 0], ["Y", "1a", 0, 0, 0.4945], ["Au", "1b", "1/3", "2/3", 0.2924], ["Au", "1c", "2/3", "1/3", 0.7404], ["Ge", "1b", "1/3", "2/3", 0.7064], ["Ge", "1c", "2/3", "1/3", 0.2253]], "relaxed_in": "r²SCAN", "starting_structure": "a calculated one from the Open Quantum Materials Database"}, "values": {"plasma_frequency_eV": 1.34, "rms_fermi_velocity_1e5_m_per_s": 2.94, "resistivity_times_mean_free_path_1e-16_ohm_m2": 97.5, "lowest_plasma_frequency_eV": 1.08, "highest_plasma_frequency_eV": 1.46, "resistivity_times_mean_free_path_along_best_axis_1e-16_ohm_m2": 88.2, "resistivity_times_mean_free_path_along_worst_axis_1e-16_ohm_m2": 124}, "ground_state": {"method": "r²SCAN", "program": "dft", "energy_above_hull_meV_per_atom": 0, "magnetic_order": "none"}, "notes_on_the_results": {"notes": ["The plasma frequency is 1.46 eV in the ab plane and 1.08 along c, with a root mean square of 1.34. On their own k-mesh, these sums have 0.18 states per eV and atom at the Fermi level.", "The resistivity times λ is 88.2 × 10⁻¹⁶ Ω m² in the ab plane and 124 along c, with a harmonic mean of 97.5.", "In this method it has few carriers, whose number rests on a slight overlap of the bands, so these figures are only rough."]}, "run_times": {"this_property": ["r²SCAN single point with band energies, 2 runs (6 atoms, 375 k-points): 25 s (bands at 76 k-points) and 37 s (bands at 202 k-points) on 4 vCPUs (AMD EPYC).", "r²SCAN single point with band energies (6 atoms, 375 k-points, bands at 320 k-points): 17 s on 16 vCPUs (AMD EPYC).", "BoltzTraP2, band interpolation and Boltzmann transport, 2 runs (6 atoms, 4 bands): 4 s (76 irreducible k-points) and 4 s (202 irreducible k-points) on 4 vCPUs (AMD EPYC).", "Together these used 9.2 vCPU-minutes."]}}